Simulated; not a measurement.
{"formula": "Sr3CaIr2O9", "space_group": "P2_1/c", "property": "orbital make-up of the electronic states", "method": {"name": "r²SCAN, with Löwdin's projections of the states", "program": "our DFT code", "known_error": "In our tests on 61 crystals, our DFT code and VASP agreed within 0.05 eV on a centre and 1 point on a share nine times in ten, but another choice of orbitals often changes a share by 10 to 60% of itself, and typically moves a centre by 0.1 eV, or by 0.3 for an early metal's d and 0.7 for a metal's p."}, "notes": ["Our DFT code projects the states on free atoms' orbitals, made orthogonal by Löwdin's method, and our own script averages over energy, so counts and shares are approximate.", "A shell's centre is the mean energy of the middle 80% of its filled states, over all its element's atoms, and its marks are the means around their 10% and 90% points. Its count includes its share of the bonds, so a formally empty shell has one too.", "What a shell has below the lowest energy that is counted, as in the 2s bands of N, O and F, is left out, so its count can be short.", "Energies are from the Fermi level, and states are counted down to −12 eV. A shell may have gaps between its marks, so its centre is a mean and needn't be a level. Weight in a distant band can pull a mark far out, and the centre too.", "Densities of states are of both spins, and are converged to about 5%, except beside narrow peaks and in dips. Those at the Fermi level are averaged over about 0.1 eV, so beside a steep edge they take in its tail.", "The rest of the states lies in shells that aren't named, such as most elements' outer s, or in no orbital, as between the atoms. Most metals' empty p shells aren't projected on, so their neighbours' counts and shares take in part of that weight.", "The empty d shells of Sr and Ca are projected on for the shares, and not for the counts.", "The d shells of Sr and Ca are wide enough to take in part of the neighbours' states, so their weight at the Fermi level can be too high.", "These states are calculated without spin–orbit coupling, which would split Ir 5d.", "The remaining notes are on the crystal's structure and ground state.", "Without a U, r²SCAN can turn an insulating oxide or halide with moments into a metal.", "The magnetic orders were compared without spin–orbit coupling, which is strong on Ir, and can change which is lowest.", "r²SCAN can give a metal moments that are too large, or that the real one lacks, and can choose the wrong order."], "caution": "The crystal's structure or ground state is in some doubt; see the notes after the results.", "structure": {"cell": {"a": 13.998, "b": 5.72, "c": 9.877, "beta": 89.95}, "sites": [["Sr", "4e", 0.0789, 0.034, 0.6686], ["Sr", "4e", 0.2521, 0.5342, 0.496], ["Sr", "4e", 0.4168, 0.0318, 0.3339], ["Ca", "2a", 0, 0, 0], ["Ca", "2b", 0.5, 0, 0], ["Ir", "4e", 0.1717, 0.5013, 0.8315], ["Ir", "4e", 0.3276, 0.0024, 0.665], ["O", "4e", 0.0712, 0.1971, 0.3986], ["O", "4e", 0.0947, 0.7308, 0.3744], ["O", "4e", 0.1147, 0.0125, 0.1559], ["O", "4e", 0.2255, 0.512, 0.0221], ["O", "4e", 0.2497, 0.2158, 0.7852], ["O", "4e", 0.2749, 0.7148, 0.7605], ["O", "4e", 0.3832, 0.2321, 0.0774], ["O", "4e", 0.4056, 0.6983, 0.0548], ["O", "4e", 0.4272, 0.0117, 0.799]], "relaxed_in": "r²SCAN", "starting_structure": "a measured one from the Crystallography Open Database"}, "values": {"filled_shells": {"Ir 5d": {"electrons_per_atom": 6.3, "centre_eV": -4.68, "lower_mark_eV": -7.4, "upper_mark_eV": -0.6}, "O 2p": {"electrons_per_atom": 5.1, "centre_eV": -3.62, "lower_mark_eV": -6.6, "upper_mark_eV": -1.5}}, "states_at_the_fermi_level_per_eV_per_atom": 0.18, "mean_states_per_eV_per_atom_in_ranges_from_the_fermi_level": {"−1.5 to 0 eV": 0.33, "−0.3 to 0 eV": 0.17, "0 to 0.3 eV": 0.21, "0 to 1.5 eV": 0.18}, "shares_at_the_fermi_level_percent": {"Ir 5d": 52, "O 2p": 42, "Sr 4d": 3, "Ca 3d": 1, "the rest": 2}, "states_at_the_fermi_level_per_eV_per_atom_of_its_element": {"Sr 4d": 0.026, "Ca 3d": 0.018, "Ir 5d": 0.72, "O 2p": 0.13}}, "ground_state": {"method": "r²SCAN", "program": "our DFT code", "energy_above_hull_meV_per_atom": 6, "magnetic_order": "ferromagnetic", "kind_of_order_is_decided_in_this_method": false}, "notes_on_the_results": {"notes": ["Within 1.5 eV of the Fermi level the density of states, per eV and atom and averaged over about 0.1 eV, is highest (0.74) at −0.60 eV. It stays above half of that from −0.83 to −0.38 eV. Within 1.5 eV of the Fermi level it is lowest (0.000) at the upper end of that range.", "The remaining notes are on the crystal's structure and ground state.", "The magnetic order is undecided, since the lowest states are too close to rank with confidence.", "By the formula's charges, its Ir has four 5d electrons, and in an octahedron spin–orbit coupling usually leaves such an ion with no moment (J = 0). So the real crystal may well have no moments on Ir, and no order of them. In our tests K₂OsBr₆ and Ba₂YIrO₆ kept their moments even with the coupling, though both are really non-magnetic (Warzanowski et al., doi:10.1103/PhysRevB.108.125120, 2023; and Hammerath et al., arXiv:1707.06027, 2017)."]}, "run_times": {"this_property": ["Our DFT code, r²SCAN single point with density of states, 2 runs (60 atoms, 72 k-points, 420-point k-mesh for the density of states, spin-polarised): 13 to 15 min each on 16 vCPUs (AMD EPYC).", "Of these, the runs added for the analysis of the shells (methods run: r²SCAN) used 3.5 vCPU-hours.", "Of these, the runs added for the analysis of the Fermi level (methods run: r²SCAN) used 4.0 vCPU-hours.", "A calculation may also rest on runs that weren't added for it."]}}